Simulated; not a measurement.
{"formula": "KZn2Cl5", "space_group": "P2_1/m", "property": "orbital make-up of the electronic states", "method": {"name": "r²SCAN+rVV10, with Löwdin's projections of the states", "program": "our DFT code", "known_error": "In our tests on 61 crystals, our DFT code and VASP agreed within 0.05 eV on a centre and 1 point on a share nine times in ten, but another choice of orbitals often changes a share by 10 to 60% of itself, and typically moves a centre by 0.1 eV, or by 0.3 for an early metal's d and 0.7 for a metal's p."}, "notes": ["Our DFT code projects the states on free atoms' orbitals, made orthogonal by Löwdin's method, and our own script averages over energy, so counts and shares are approximate.", "A shell's centre is the mean energy of the middle 80% of its filled states, over all its element's atoms, and its marks are the means around their 10% and 90% points. Its count includes its share of the bonds, so a formally empty shell has one too.", "In our tests against measurement (in arXiv:1505.05245 and arXiv:2007.11150), r²SCAN put the d states of Zn and Cd 1.6 to 3.2 eV too high.", "Energies are from the valence-band top, and states are counted down to −17 eV. A shell may have gaps between its marks, so its centre is a mean and needn't be a level. Weight in a distant band can pull a mark far out, and the centre too.", "The shares of the highest filled and the lowest empty state are means over any states that are degenerate with them. Those within 0.3 eV can differ, since a flatter band nearby can outweigh that state.", "The remaining notes are on the crystal's structure and ground state.", "The gap of a halide in r²SCAN+rVV10 is typically 25 to 35% too narrow, by our tests."], "caution": "Some of these results are doubtful; see the notes after them.", "structure": {"cell": {"a": 6.206, "b": 10.357, "c": 7.252, "beta": 93.95}, "sites": [["K", "2e", 0.0001, 0.25, 0.1047], ["Zn", "4f", 0.4715, 0.0679, 0.6951], ["Cl", "2e", 0.679, 0.25, 0.7398], ["Cl", "4f", 0.2327, 0.0267, 0.8951], ["Cl", "4f", 0.29, 0.0828, 0.3999]], "relaxed_in": "r²SCAN+rVV10", "starting_structure": "a calculated one from the Alexandria database"}, "values": {"filled_shells": {"K 3p": {"electrons_per_atom": 6.0, "centre_eV": -11.31, "lower_mark_eV": -11.4, "upper_mark_eV": -11.2}, "Zn 3d": {"electrons_per_atom": 10.0, "centre_eV": -4.94, "lower_mark_eV": -5.2, "upper_mark_eV": -3.5}, "Cl 3p": {"electrons_per_atom": 5.7, "centre_eV": -1.42, "lower_mark_eV": -3.9, "upper_mark_eV": -0.3}}, "shares_within_0.3_eV_of_the_valence_band_top_percent": {"Cl 3p": 96, "Zn 3d": 3, "the rest": 1}, "shares_within_0.3_eV_of_the_conduction_band_bottom_percent": {"Cl 3p": 11, "the rest": 89}, "shares_of_the_highest_filled_state_percent": {"Cl 3p": 97, "Zn 3d": 3, "the rest": 1}, "shares_of_the_lowest_empty_state_percent": {"Cl 3p": 9, "the rest": 91}}, "ground_state": {"method": "r²SCAN+rVV10", "program": "our DFT code", "energy_above_hull_meV_per_atom": 36, "magnetic_order": "none"}, "notes_on_the_results": {"notes": ["The highest energy at which K 3p holds most of the states is −11.21 eV, and the next band begins 5.90 eV above that.", "The rest of the states lies in shells that aren't named, such as most elements' outer s, or in no orbital, as between the atoms. At the conduction-band bottom it is so large that the named shells are a poor description. Most metals' empty p shells aren't projected on, so their neighbours' counts and shares take in part of that weight."]}, "run_times": {"this_property": ["Our DFT code, r²SCAN+rVV10 single point with density of states (16 atoms, 48 k-points, 432-point k-mesh for the density of states): 74 s on 16 vCPUs (Intel Xeon)."]}}